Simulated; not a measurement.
{"series": "Pt through openings in monolayer GaS", "what_changes": "the opening", "about": "These values are gathered from the members' own records, and the series may have further members that aren't given here. A pair of members is compared in the methods that have both. The methods disagree on it if two put it in opposite orders, each by more than any stated margin, and it's otherwise too close to tell if one is within that margin. Signs are counted likewise. A percentage is null where the mean size is within the margin. Agreement between methods doesn't show that they're right.", "quantities": [{"quantity": "the barrier for one neutral atom to pass through, from where it lands on the upper face (0 where it falls into the opening; a low one can hide a deep trap, as it leaves out the energy to get away), in eV", "methods_and_checks": ["Plane-wave PAW DFT in our DFT code, on a neutral, free-standing sheet. r²SCAN+rVV10 (in TaS₂ and NbS₂, rev-vdW-DF2) relaxed the minima and paths, which the learned potential PET-MAD-S 1.6 proposed, and the other functionals are single points at its structures. The barriers are unchecked, as we found no measured one for a metal's passage through a known opening. Against related measurements, mostly on supported sheets or bulk crystals, r²SCAN+rVV10 missed two of our marks. Taking a top under the free atom's energy plus 0.3 eV as passable, it gave 4 of 5 reported outcomes (3 of them inferred with DFT's help), but not the only one that was blocked, Au at bilayer silica. For K on graphene it gave a binding 46% (0.46 eV) stronger, and a height just over 7% lower, than those on graphite, against marks of 25% and 7%. It met our marks on 6 bond lengths in graphene's holes (1.2% off on average; 4 are EXAFS fits of N-doped carbon powders) and on adatoms' sites and magnetism (5 of 6 right, but not Co's site). The search can miss a lower path or minimum. A second one, with other random starts and twice the effort, moved 5 of 58 random cases' barriers by over 0.1 eV: one down by 0.4 eV (53%), and four up by 8 to 14%. Another learned potential led DFT to a barrier over 0.1 eV lower in 2 of 27 (by 4 to 5%), and to such a deeper minimum in 1 of 28 (by 7% of its binding). Cells about twice as large moved 10 barriers by 0.05 eV on average (1.5% of their mean, but 45% of the smallest), and their binding energies by up to 7%, though the cases that depend most on the k-mesh weren't among them. In 4 cases VASP, on the same structures, differed by up to 0.02 eV in the barrier (at most 8%) and up to 0.13 eV in the binding energy (29% of that one)."], "members": [{"member": "no defect", "note": "A trap lies on the path, out of which the atom has to climb about 2.6 eV in r²SCAN+rVV10, more than the barrier from above.", "r²SCAN+rVV10": 0.99, "HSE06+rVV10": 0.99, "rev-vdW-DF2": 0.9, "RPBE": 0.94}, {"member": "one S vacancy in the upper face", "note": "A trap lies on the path, out of which the atom has to climb about 4.4 eV in r²SCAN+rVV10, more than the barrier from above. The path crosses the sheet about 3.6 Å from the defect's middle, and so beside the opening.", "r²SCAN+rVV10": 3.85, "HSE06+rVV10": 3.65, "rev-vdW-DF2": 3.41, "RPBE": 3.45}], "agreement": {"margin": 0.1, "all methods": {"on_each_member's_sign": {"agree": 2, "disagree": 0}, "on_each_pair's_order": {"agree": 1, "disagree": 0}}, "HSE06+rVV10 against r²SCAN+rVV10": {"on_each_member's_sign": {"agree": 2, "disagree": 0}, "on_each_pair's_order": {"agree": 1, "disagree": 0}, "mean_difference": -0.1, "mean_absolute_difference_as_percent_of_the_mean_size": 4.1, "mean_absolute_difference_in_changes_between_members_as_percent_of_their_mean_size": 7.0}, "rev-vdW-DF2 against r²SCAN+rVV10": {"on_each_member's_sign": {"agree": 2, "disagree": 0}, "on_each_pair's_order": {"agree": 1, "disagree": 0}, "mean_difference": -0.265, "mean_absolute_difference_as_percent_of_the_mean_size": 11.0, "mean_absolute_difference_in_changes_between_members_as_percent_of_their_mean_size": 12.2}, "RPBE against r²SCAN+rVV10": {"on_each_member's_sign": {"agree": 2, "disagree": 0}, "on_each_pair's_order": {"agree": 1, "disagree": 0}, "mean_difference": -0.225, "mean_absolute_difference_as_percent_of_the_mean_size": 9.3, "mean_absolute_difference_in_changes_between_members_as_percent_of_their_mean_size": 12.2}}}, {"quantity": "the atom's binding energy in the deepest minimum that was found at the opening with the sheet's atoms in their places, from the free atom (positive where it binds), in eV", "methods_and_checks": ["Plane-wave PAW DFT in our DFT code, on a neutral, free-standing sheet. r²SCAN+rVV10 (in TaS₂ and NbS₂, rev-vdW-DF2) relaxed the minima and paths, which the learned potential PET-MAD-S 1.6 proposed, and the other functionals are single points at its structures. The barriers are unchecked, as we found no measured one for a metal's passage through a known opening. Against related measurements, mostly on supported sheets or bulk crystals, r²SCAN+rVV10 missed two of our marks. Taking a top under the free atom's energy plus 0.3 eV as passable, it gave 4 of 5 reported outcomes (3 of them inferred with DFT's help), but not the only one that was blocked, Au at bilayer silica. For K on graphene it gave a binding 46% (0.46 eV) stronger, and a height just over 7% lower, than those on graphite, against marks of 25% and 7%. It met our marks on 6 bond lengths in graphene's holes (1.2% off on average; 4 are EXAFS fits of N-doped carbon powders) and on adatoms' sites and magnetism (5 of 6 right, but not Co's site). The search can miss a lower path or minimum. A second one, with other random starts and twice the effort, moved 5 of 58 random cases' barriers by over 0.1 eV: one down by 0.4 eV (53%), and four up by 8 to 14%. Another learned potential led DFT to a barrier over 0.1 eV lower in 2 of 27 (by 4 to 5%), and to such a deeper minimum in 1 of 28 (by 7% of its binding). Cells about twice as large moved 10 barriers by 0.05 eV on average (1.5% of their mean, but 45% of the smallest), and their binding energies by up to 7%, though the cases that depend most on the k-mesh weren't among them. In 4 cases VASP, on the same structures, differed by up to 0.02 eV in the barrier (at most 8%) and up to 0.13 eV in the binding energy (29% of that one)."], "members": [{"member": "no defect", "r²SCAN+rVV10": 5.23, "HSE06+rVV10": 5.06, "rev-vdW-DF2": 5.05, "RPBE": 4.21}, {"member": "one S vacancy in the upper face", "note": "The path crosses the sheet about 3.6 Å from the defect's middle, and so beside the opening.", "r²SCAN+rVV10": 7.37, "HSE06+rVV10": 7.21, "rev-vdW-DF2": 6.89, "RPBE": 6.02}], "agreement": {"margin": 0.1, "all methods": {"on_each_member's_sign": {"agree": 2, "disagree": 0}, "on_each_pair's_order": {"agree": 1, "disagree": 0}}, "HSE06+rVV10 against r²SCAN+rVV10": {"on_each_member's_sign": {"agree": 2, "disagree": 0}, "on_each_pair's_order": {"agree": 1, "disagree": 0}, "mean_difference": -0.165, "mean_absolute_difference_as_percent_of_the_mean_size": 2.6, "mean_absolute_difference_in_changes_between_members_as_percent_of_their_mean_size": 0.5}, "rev-vdW-DF2 against r²SCAN+rVV10": {"on_each_member's_sign": {"agree": 2, "disagree": 0}, "on_each_pair's_order": {"agree": 1, "disagree": 0}, "mean_difference": -0.33, "mean_absolute_difference_as_percent_of_the_mean_size": 5.2, "mean_absolute_difference_in_changes_between_members_as_percent_of_their_mean_size": 14.0}, "RPBE against r²SCAN+rVV10": {"on_each_member's_sign": {"agree": 2, "disagree": 0}, "on_each_pair's_order": {"agree": 1, "disagree": 0}, "mean_difference": -1.19, "mean_absolute_difference_as_percent_of_the_mean_size": 18.8, "mean_absolute_difference_in_changes_between_members_as_percent_of_their_mean_size": 15.4}}}]}